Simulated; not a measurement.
{"formula": "Sr4CaO5", "space_group": "I4/m", "property": "point defect", "of": {"defect": "La on Sr's site"}, "method": {"name": "HSE06 supercell at one k-point, with the atoms held where r²SCAN left them after a search in PBEsol, and corrected for its size", "program": "VASP 6.6.1, with our DFT code for the band gap and the permittivities, and pydefect 0.10.1 for the correction", "known_error": "Twenty donors' levels were 0.13 eV from measured ones on average, but the eight deeper than 0.1 eV were 0.3 off and the worst 1.2."}, "notes": ["Charges from +1 to −1 were calculated, in a supercell of 50 atoms whose images lie 9.5 Å apart. There, at one mean-value k-point, away from Γ, VASP relaxed ten defect structures with PBEsol, and then, with r²SCAN, the best at each charge that the defect held. A relaxation stops, often at its first step in the second functional, once it is predicted to gain under 4 meV more in the first or 8 meV in the second, and that gain is counted. One that runs out of steps may have up to 50 meV left. The size correction (after Kumagai and Oba) uses a static permittivity of 18 to 23 by axis.", "Only the nearest neighbours are listed, so longer bonds may be left out.", "The remaining notes are on the crystal's structure and ground state.", "The gap in r²SCAN is typically 20 to 30% too narrow, by our tests."], "caution": "Some of these results are doubtful; see the notes after them.", "values": {"host_band_gap_eV": 4.89, "stable_charges": [1, 0], "further_charges_may_be_stable": true, "transition_levels": [{"charges": "+1/0", "above_valence_band_eV": 4.87, "below_conduction_band_eV": 0.02, "kind": "shallow donor"}]}, "structure": {"cell": {"a": 8.044, "c": 5.101}, "sites": [["Sr", "8h", 0.2021, 0.3995, 0], ["Ca", "2a", 0, 0, 0], ["O", "2b", 0, 0, 0.5], ["O", "8h", 0.0952, 0.7102, 0]], "relaxed_in": "r²SCAN", "starting_structure": "a calculated one from the Alexandria database"}, "ground_state": {"method": "r²SCAN", "program": "our DFT code", "energy_above_hull_meV_per_atom": 20, "magnetic_order": "none"}, "notes_on_the_results": {"notes": ["VASP then ran HSE06 on two of the defect's structures and on the perfect cell, with the atoms held. Those are the states that were stable in r²SCAN or might become so, with any other spin that lay lowest in PBEsol but that neither of the two could hold, and the hybrid hasn't tested any other charge. The valence-band top is the perfect cell's highest level, moved by r²SCAN's step from its k-point to the true top, and the gap of 4.9 eV is HSE06's by our DFT code.", "As the Fermi level rises through the gap, the defect's charge goes from +1 to 0. (+1/0) is shallow: no deeper state of its electron was found, and a hydrogen-like model with a calculated band mass of 0.53 free-electron masses binds it by roughly 0.02 eV. No negative state was found to be stable in the gap.", "Counting from the valence-band top, the study from r²SCAN's energies, in the same gap, has (+1/0) shallow, about 0.02 eV from the conduction-band bottom by a hydrogen-like model.", "At a charge of +1, it has 6 O at 2.45 to 2.52 Å, where Sr had 6 O at 2.53 to 2.64 Å.", "In HSE06 some of the charge is in a band at a charge of 0, so that state is left out.", "Where La has a partly filled d or f shell, its levels are less sure, since its structures and spins come from semilocal functionals, and a hybrid too can misplace such a shell. At a charge of −1 the extra electrons spread widely from each of the search's usual starting structures that settled in PBEsol, whose conduction band lies too low. So four distorted starting structures were relaxed again at a k-point where that band lies 0.66 eV higher. None gave a settled structure with those electrons localised in the gap. A DX centre isn't ruled out.", "These further numbers aren't settled. A state at a charge of 0 isn't counted, since some of the charge is in a band. If it is counted, then by HSE06's own states, at +1 and 0, (+1/0) lies 0.19 eV below the conduction-band bottom. The energy of so spread an electron depends on the cell. At its one k-point, the perfect crystal's lowest empty level lies 0.20 eV above the conduction-band bottom, and the electron gains up to 0.16 eV by exchange with itself.", "A shallow level's depth isn't the hybrid's own, since the model takes its mass and permittivity from the study in r²SCAN. HSE06 often makes so wide a gap too narrow, by a few tenths of an eV or, in the widest, by over 2 eV, so levels may lie further from one edge or both than is given, and one just inside the true gap may be missed."]}, "run_times": {"this_property": ["Our DFT code, r²SCAN single point (10 atoms, 48 k-points): 6 s on 4 vCPUs (AMD EPYC).", "Our DFT code, HSE06 single point with band energies (10 atoms, 45 k-points, bands at 2 k-points): 27 s on 16 vCPUs (AMD EPYC).", "Our DFT code, r²SCAN single point with band energies (10 atoms, 6×6×6 k-mesh, bands at 4 k-points): 10 s on 4 vCPUs (AMD EPYC).", "Our DFT code, r²SCAN DFPT Γ-point phonons, permittivity and Born charges with their ground state (10 atoms, 48 k-points, further k-points of its own for the field's response): 15 s on 16 vCPUs (AMD EPYC).", "pydefect, finite-size charge corrections, 10 runs: 2 to 3 s each on 4 vCPUs (AMD EPYC), summing to 24 s.", "Its runs, timed or not, include those on the perfect crystal, and the semilocal search for the defect's structures."]}}